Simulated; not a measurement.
{"formula": "SrLaAuSe2S", "space_group": "Cmcm", "property": "infrared spectrum", "method": {"name": "r²SCAN+rVV10, from the harmonic vibrations at Γ and the Born charges, with the response to a field in r²SCAN", "program": "dft", "known_error": "In our tests of r²SCAN on 200 measured infrared and Raman lines of 41 crystals, half of the frequencies were within 1.6% and nine in ten within 7%, soft ones worst, but no intensity was compared with a measurement."}, "notes": ["By symmetry, the optical modes are 5Ag + 4B1g + B2g + 5B3g, seen in Raman spectra alone; 6B1u + 6B2u + 4B3u, seen in infrared spectra alone; and 2Au, seen in neither.", "Only a few kinds of bond are examined in naming a mode's motion, so it may also stretch others.", "The lines are at their harmonic, transverse frequencies. Stability away from Γ wasn't calculated. Intensities are areas, averaged over directions and for a mole of the formula as it's written. A relative one has the largest as 100, and is null where symmetry forbids the line. Brackets give the direction of the field that is absorbed. Only the main shares of the kinetic energy are given.", "The values leave out spin–orbit coupling.", "The remaining notes are on the crystal's structure and ground state.", "The gap in r²SCAN+rVV10 is typically 20 to 30% too narrow, by our tests."], "caution": "Some of these results are doubtful; see the notes after them.", "structure": {"cell": {"a": 4.209, "b": 13.619, "c": 10.739}, "sites": [["Sr", "4c", 0, 0.2572, 0.25], ["La", "4a", 0, 0, 0], ["Au", "4c", 0, 0.5266, 0.25], ["Se", "8f", 0, 0.3492, 0.5653], ["S", "4c", 0, 0.9156, 0.25]], "relaxed_in": "r²SCAN+rVV10", "starting_structure": "a calculated one from the Open Quantum Materials Database"}, "values": {"infrared_active_lines": 16, "strongest_line_cm-1": 133, "its_intensity_km_per_mol": 322, "total_intensity_km_per_mol": 1694, "highest_polar_longitudinal_frequency_cm-1": 249, "lines": [{"frequency_cm-1": 10, "symmetry": "B3u (∥ a)", "relative_intensity": 3, "raman_active": false, "kinetic_energy": "Au 66%, Se 20%"}, {"frequency_cm-1": 18, "symmetry": "B1g", "relative_intensity": null, "raman_active": true, "kinetic_energy": "Au 99%"}, {"frequency_cm-1": 47, "symmetry": "Ag", "relative_intensity": null, "raman_active": true, "kinetic_energy": "Au 85%"}, {"frequency_cm-1": 52, "symmetry": "B1u (∥ c)", "relative_intensity": 3, "raman_active": false, "kinetic_energy": "Sr 30%, Se 29%, La 27%"}, {"frequency_cm-1": 54, "symmetry": "B3g", "relative_intensity": null, "raman_active": true, "kinetic_energy": "Au 89%"}, {"frequency_cm-1": 57, "symmetry": "Au", "relative_intensity": null, "raman_active": false, "kinetic_energy": "Se 53%, La 47%"}, {"frequency_cm-1": 59, "symmetry": "B2u (∥ b)", "relative_intensity": 0, "raman_active": false, "kinetic_energy": "Au 56%, La 21%, Se 16%"}, {"frequency_cm-1": 68, "symmetry": "B3g", "relative_intensity": null, "raman_active": true, "kinetic_energy": "Sr 74%, Se 26%"}, {"frequency_cm-1": 69, "symmetry": "B1u (∥ c)", "relative_intensity": 0, "raman_active": false, "kinetic_energy": "La 47%, Au 41%"}, {"frequency_cm-1": 76, "symmetry": "B1g", "relative_intensity": null, "raman_active": true, "kinetic_energy": "Sr 75%, Se 20%"}, {"frequency_cm-1": 94, "symmetry": "B1u (∥ c)", "relative_intensity": 16, "raman_active": false, "kinetic_energy": "Sr 54%, La 23%, Se 22%"}, {"frequency_cm-1": 95, "symmetry": "B3u (∥ a)", "relative_intensity": 0, "raman_active": false, "kinetic_energy": "Sr 67%, La 30%"}, {"frequency_cm-1": 97, "symmetry": "Ag", "relative_intensity": null, "raman_active": true, "kinetic_energy": "Sr 87%"}, {"frequency_cm-1": 114, "symmetry": "B2u (∥ b)", "relative_intensity": 39, "raman_active": false, "kinetic_energy": "Sr 64%, Se 23%"}, {"frequency_cm-1": 117, "symmetry": "B2g", "relative_intensity": null, "raman_active": true, "kinetic_energy": "Se 100%"}, {"frequency_cm-1": 123, "symmetry": "B2u (∥ b)", "relative_intensity": 8, "raman_active": false, "kinetic_energy": "La 65%, Se 22%"}, {"frequency_cm-1": 126, "symmetry": "Au", "relative_intensity": null, "raman_active": false, "kinetic_energy": "La 53%, Se 47%"}, {"frequency_cm-1": 127, "symmetry": "B1g", "relative_intensity": null, "raman_active": true, "kinetic_energy": "Se 79%, Sr 20%"}, {"frequency_cm-1": 128, "symmetry": "B1u (∥ c)", "relative_intensity": 91, "raman_active": false, "kinetic_energy": "Se 59%, La 34%"}, {"frequency_cm-1": 133, "symmetry": "B3u (∥ a)", "relative_intensity": 100, "raman_active": false, "kinetic_energy": "Se 51%, La 39%"}, {"frequency_cm-1": 136, "symmetry": "B3g", "relative_intensity": null, "raman_active": true, "kinetic_energy": "Se 75%, Sr 22%"}, {"frequency_cm-1": 147, "symmetry": "Ag", "relative_intensity": null, "raman_active": true, "kinetic_energy": "Se 93%"}, {"frequency_cm-1": 166, "symmetry": "B1u (∥ c)", "relative_intensity": 0, "raman_active": false, "kinetic_energy": "Se 59%, La 34%"}, {"frequency_cm-1": 170, "symmetry": "B2u (∥ b)", "relative_intensity": 50, "raman_active": false, "kinetic_energy": "La 47%, Se 45%"}, {"frequency_cm-1": 170, "symmetry": "Ag", "relative_intensity": null, "raman_active": true, "kinetic_energy": "Se 79%", "motion": "stretches Au–Se"}, {"frequency_cm-1": 174, "symmetry": "B3g", "relative_intensity": null, "raman_active": true, "kinetic_energy": "Se 89%", "motion": "stretches Au–Se"}, {"frequency_cm-1": 174, "symmetry": "B2u (∥ b)", "relative_intensity": 3, "raman_active": false, "kinetic_energy": "Se 65%, La 26%", "motion": "stretches Au–Se"}, {"frequency_cm-1": 193, "symmetry": "B1g", "relative_intensity": null, "raman_active": true, "kinetic_energy": "S 94%", "motion": "stretches Au–S"}, {"frequency_cm-1": 195, "symmetry": "B3u (∥ a)", "relative_intensity": 87, "raman_active": false, "kinetic_energy": "S 93%", "motion": "stretches Au–S"}, {"frequency_cm-1": 207, "symmetry": "B1u (∥ c)", "relative_intensity": 84, "raman_active": false, "kinetic_energy": "S 81%"}, {"frequency_cm-1": 227, "symmetry": "B2u (∥ b)", "relative_intensity": 39, "raman_active": false, "kinetic_energy": "S 89%", "motion": "stretches Au–S"}, {"frequency_cm-1": 230, "symmetry": "Ag", "relative_intensity": null, "raman_active": true, "kinetic_energy": "S 86%", "motion": "stretches Au–S"}, {"frequency_cm-1": 246, "symmetry": "B3g", "relative_intensity": null, "raman_active": true, "kinetic_energy": "S 97%"}]}, "ground_state": {"method": "r²SCAN+rVV10", "program": "dft", "energy_above_hull_meV_per_atom": 78, "magnetic_order": "none"}, "notes_on_the_results": {"notes": ["The second strongest line, at 128 cm⁻¹, is 91% as strong as the strongest, so a small error could make them change places.", "The Born charges, as means over directions and each element's atoms, are 2.89 for Sr, 3.80 for La, 0.67 for Au, −2.34 for Se and −2.69 for S. A line's dipole needn't follow from the mean Born charges, since their principal values run from 2.39 to 4.74 for La and from 0.36 to 0.87 for Au.", "The polar mode at 10 cm⁻¹ is so soft that a small error in the forces would move it far.", "The lowest vibration at Γ, at 10 cm⁻¹, is too near zero to tell whether the crystal would distort."]}, "run_times": {"this_property": ["r²SCAN+rVV10 finite-difference Γ-point phonons with their ground state (12 atoms, 81 k-points): 1.9 min on 16 vCPUs (Intel Xeon).", "r²SCAN DFPT permittivity and Born charges with their ground state (12 atoms, 81 k-points, further k-points of its own for the field's response): 72 s on 16 vCPUs (AMD EPYC).", "Together these used 50 vCPU-minutes."]}}